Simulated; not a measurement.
{"formula": "Na2Si2O5", "space_group": "Pbcn", "property": "band gap", "method": {"name": "HSE06, without phonons or spin–orbit coupling, but for the values that name the coupling", "program": "dft"}, "notes": ["HSE06's band edges were sought on its k-mesh, at points where the ground state's bands lie at or near their edges, and where its own levels pointed to a narrower gap. So a place that symmetry doesn't fix is usually taken from those bands, and is only rough.", "Coordinates of k are in the reciprocal axes of the conventional cell."], "structure": {"cell": {"a": 6.4, "b": 4.878, "c": 15.451}, "sites": [["Na", "8d", 0.0984, 0.2371, 0.0595], ["Si", "8d", 0.1045, 0.2986, 0.8434], ["O", "4c", 0, 0.7608, 0.25], ["O", "8d", 0.0479, 0.2395, 0.5778], ["O", "8d", 0.1767, 0.3774, 0.3481]], "relaxed_in": "r²SCAN", "starting_structure": "a calculated one from the Materials Project"}, "values": {"band_gap_eV": 6.32, "gap_type": "indirect", "valence_top_at": "near k = (0, 0.38, 0)", "conduction_bottom_at": "Γ", "least_direct_gap_eV": 6.45, "least_direct_gap_at": "Γ", "band_gap_with_spin_orbit_eV": 6.32}, "ground_state": {"method": "r²SCAN", "program": "dft", "energy_above_hull_meV_per_atom": 0, "band_gap_eV": 5.18, "magnetic_order": "none"}, "notes_on_the_results": {"notes": ["Spin–orbit coupling doesn't change the gap in r²SCAN on this structure, and so is taken not to change HSE06's."], "on_the_method": {"known_error": "In our tests on 19 crystals other than halides to which it gave over 6 eV, HSE06 missed the measured gap, mostly an edge of absorption, by 0.65 eV on average, and was usually too narrow."}}, "run_times": {"this_property": ["HSE06 single point with band energies (36 atoms, 12 k-points, bands at 7 k-points): 27 s on 16 vCPUs (AMD EPYC).", "r²SCAN+SOC single point with band energies (36 atoms, 24 k-points, with a search for the band edges over many further k-points): 25 s on 16 vCPUs (AMD EPYC).", "Together these used 14 vCPU-minutes.", "Of these, the runs added for a study of the band edges with spin–orbit coupling (methods run: r²SCAN+SOC) used 6.7 vCPU-minutes.", "A calculation may also rest on runs that weren't added for it."]}}